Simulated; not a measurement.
{"formula": "ZrAg", "space_group": "P4/nmm", "property": "relaxed structure and ground state", "method": {"name": "PBE", "program": "VASP 6.6.1", "in_general": "The crystal is relaxed with density functional theory in VASP, a plane-wave PAW code, using PBE, a GGA functional, with spin. DFT starts from a learned potential's guess (PET-MAD or PET-OMat) where that lies near the starting structure, and from the starting structure too where the guess goes far. A few collinear magnetic orders are tried wherever a moment survives, and the relaxation keeps the starting symmetry unless such an order lowers it. All this is at 0 K, for perfectly ordered crystals, without zero-point energy, spin–orbit coupling, a Hubbard U or long-range dispersion forces. VASP gives the energies, forces and stresses, and our own optimiser moves the atoms and the cell, with the stress corrected for the finite cutoff."}, "structure": {"origin_choice": 2, "cell": {"a": 3.497, "c": 6.639}, "sites": [["Zr", "2c", 0.25, 0.25, 0.1429], ["Ag", "2c", 0.25, 0.25, 0.6148]], "relaxed_in": "PBE", "starting_structure": "a measured one from the Crystallography Open Database", "before_relaxation": {"space_group": "P4/nmm", "origin_choice": 2, "cell": {"a": 3.468, "c": 6.603}, "sites": [["Zr", "2c", 0.25, 0.25, 0.145], ["Ag", "2c", 0.25, 0.25, 0.605]]}}, "values": {"volume_Å3_per_atom": 20.29, "density_g_per_cm3": 8.15, "formation_energy_eV_per_atom": -0.136, "band_gap_eV": 0.0, "magnetic_order": "none"}, "measured": ["Measured at an unlisted temperature: a = 3.468 Å and c = 6.603 Å (Acta Chemica Scandinavica, 1952; COD 1509569). The relaxed volume is 2.2% larger. In the measured cell, the relaxed fractional coordinates put every atom within 0.07 Å of its measured place."], "notes_on_the_results": {"notes": ["Relaxed ZrAg: space group P4/nmm, 4 atoms in the primitive cell, 20.29 Å³ per atom, 8.15 g/cm³", "Neighbours: Zr has 6 Ag (4 at 2.95, 1 at 3.13 and 1 at 3.51 Å) and 8 Zr (4 at 3.12 and 4 at 3.50 Å). Ag has 4 Ag at 2.90 Å and 6 Zr (4 at 2.95, 1 at 3.13 and 1 at 3.51 Å) [4 more Ag at 3.50 Å].", "Formation energy: −0.136 eV per atom, from hcp Zr (space group P6_3/mmc) and fcc Ag (space group Fm-3m).", "Magnetism: no moments. No lower state came from starting with parallel spins.", "Band gap (PBE): none, so it is a metal. The density of states at the Fermi level, averaged over about 0.1 eV, is 0.58 per eV per atom."]}, "run_times": {"this_calculation": ["VASP, PBE single point, 3 runs (4 atoms, light settings): from 12 s (294 k-points) to 36 s (294 k-points, spin-polarised) on 16 vCPUs, summing to 82 s.", "The learned potential PET-OMat, finite-difference Hessian to precondition DFT's relaxation, 2 runs (4 atoms): 8 to 10 s each on 4 vCPUs (Intel Xeon).", "VASP, PBE relaxation, 2 runs (4 atoms): 32 s (216 k-points, 3 steps) and 67 s (1,352 k-points, 2 steps) on 16 vCPUs (Intel Xeon).", "VASP, PBE single point with band energies (4 atoms, 512 k-points, bands at 148 k-points): 31 s on 16 vCPUs (Intel Xeon).", "Together these used 58 vCPU-minutes."]}}